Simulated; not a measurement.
{"formula": "Ti2BiSb", "space_group": "Pbcm", "property": "Bader charges", "method": {"name": "r²SCAN, with Bader's analysis of the density", "program": "our DFT code", "known_error": "In our tests on over 100 crystals, our DFT code's and VASP's mean charges of an element differed by 0.01 e in the median, and by about 0.3 e at most, in perchlorates, where our DFT code's match a calculation with all the electrons."}, "notes": ["A Bader charge is not an oxidation state: in a salt it's usually smaller, and in an alloy it also counts how the atoms share the space.", "Our own script averages the atoms' charges, and gives any maximum of the density on a bond between two like atoms of a non-metal or metalloid to those atoms.", "Electrons between the atoms, as in an electride, count as an atom's unless the density has a maximum there.", "The values leave out spin–orbit coupling.", "The remaining notes are on the crystal's structure and ground state.", "r²SCAN can give a metal moments that are too large, or that the real one lacks, and can choose the wrong order."], "values": {"mean_charges_e": {"Ti": 1.22, "Bi": -1.1, "Sb": -1.34}, "mean_basin_volumes_Å3": {"Ti": 12.4, "Bi": 34.2, "Sb": 32.8}}, "structure": {"cell": {"a": 8.21, "b": 7.142, "c": 6.267}, "sites": [["Ti", "4c", 0.1117, 0.25, 0], ["Ti", "4c", 0.64, 0.25, 0], ["Bi", "4d", 0.3766, 0.0888, 0.25], ["Sb", "4d", 0.1247, 0.576, 0.25]], "relaxed_in": "r²SCAN", "starting_structure": "a calculated one from the Alexandria database"}, "ground_state": {"method": "r²SCAN", "program": "our DFT code", "energy_above_hull_meV_per_atom": 18, "magnetic_order": "antiferromagnetic"}, "run_times": {"this_property": ["Our DFT code, r²SCAN single point with Bader charges (32 atoms, 120 k-points, spin-polarised): 3.8 min on 16 vCPUs (Intel Xeon)."]}}